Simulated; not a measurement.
{"material": "amorphous Si₀.₆Al₀.₄N₁.₂ on Ga₂AsSb", "family": "amorphous insulators on silicon, germanium and other cubic channels", "design": {"channel": "Ga2AsSb", "host": "Si", "guest": "Al", "share": 0.4, "nitrogen": 1}, "what": "band alignment of amorphous Si₀.₆Al₀.₄N₁.₂ and Ga₂AsSb(001), as the mean of 10 stacks", "method": "A stack is periodic, with two abrupt interfaces on Ga₂AsSb(001), and has no native oxide, interlayer, hydrogen or fixed charge. Both of the channel's faces end in Ga. The insulator has just enough extra anions to take the electrons of the faces' cut bonds. The channel is an unstrained, ordered cell of eight atoms, and not a random alloy. The insulator was melted and quenched between the faces by the learned potential PET-MAD, with every mass set to 25 u, under restraints that keep the channel whole, its back bonds free of anions, the anions apart and the film unpolarised. Then r²SCAN relaxed it for up to about eight steps at one k-point, with the channel's inner planes held, and lined up the two sides by the potentials at their atoms. The insulator's edges are medians over 6 cells of the glass alone, which PET-MAD quenched and r²SCAN relaxed. They are from PBE0 with 1/ε∞ of exact exchange, in one snapshot of PET-MAD's zero-point and 300 K vibrations. The channel's edges are HSE06's at r²SCAN's lattice, with the valence edge raised as spin–orbit coupling raises r²SCAN's. The code is our DFT code, but for the channel's lattice and spin–orbit shift and the glass's ε∞, which are VASP's. The optical permittivity is from r²SCAN in VASP.", "check_against_measurements": {"summary": "This method failed its check, against internal photoemission from one group on 12 channels and photoemission from seven groups on silicon. Between channels, a change in the insulator's conduction edge over the channel's valence edge was 0.68 eV off (root mean square), where 0.5 was allowed and predicting no change gives 0.70. A change of insulator was 0.69 eV off for electrons, against 0.64, and 0.87 for holes, against 0.92. Without silica, both were about twice as far off as predicting no change. Against internal photoemission, the conduction edges of insulators other than silica lay 0.5 eV too low on silicon, on average, and 0.5 eV too high on germanium. Barriers for holes were 0.7 eV too high on average, and Al₂O₃'s and HfO₂'s on silicon 0.9 to 2.3 eV too high. Nine of the alloy channels weren't compared, SiGe among them. The channel's gap, which the barrier for electrons subtracts, is unchecked, as are the density, the permittivity and the bonds.", "properties": {}}, "caveats": ["The potential feels no long-range field, and it sets where the ions near the interface end up, and so the interface's dipole. Melting eight pairs again in r²SCAN moved their mean barriers by up to 0.7 eV, and the standard errors leave that out.", "A stack has a gap if r²SCAN gives it over 0.3 eV at its one k-point. The others are averaged in, and the mean is unsound if they are the majority.", "By our own rule, a cell is partly crystallised if its cations' strongest Bragg peak is over half a perfect crystal's. Glassy ones have 0.15 to 0.4 of it, and some lie between.", "The hybrid's gaps of these glasses can miss those of real films by about 2 eV either way. Silica's is 9.9 eV against a measured 8.9 (Afanas'ev and Stesmans, 2000)."], "percent_of_stacks_with_a_gap": 70.0, "channel_gap_ev": 0.405, "values": {"electron_barrier_ev": 2.107, "hole_barrier_ev": 1.814, "insulator_gap_ev": 4.327, "density_g_cm3": 2.761, "optical_permittivity": 3.922}, "standard_errors_of_sampling": {"electron_barrier_ev": 0.134, "hole_barrier_ev": 0.136, "insulator_gap_ev": 0.065, "density_g_cm3": 0.029, "optical_permittivity": 0.041}, "standard_deviation_between_stacks_ev": 0.404, "with_the_glass_edges_from": {"r2scan": {"electron_barrier_ev": 1.608, "hole_barrier_ev": 0.871}, "hse06": {"electron_barrier_ev": 1.818, "hole_barrier_ev": 1.527}, "dielectric_dependent_pbe0_at_rest": {"electron_barrier_ev": 2.201, "hole_barrier_ev": 1.924}}, "partly_crystallised_but_counted_with_the_rest": {"stacks": "0 of 10", "cells_of_the_glass": "0 of 6"}, "definitions": "The barrier for holes is the channel's valence edge less the insulator's, and that for electrons is the insulator's conduction edge less the channel's. By our own rule, the glass's valence edge passes over one filled level for every 20 anions, which in oxides usually puts it 0.2 to 0.7 eV under the highest, and with nitrogen can put it further. Its conduction edge passes over up to as many empty levels that are spread over fewer than ten atoms.", "run_times": ["r²SCAN and HSE06 on the channel's crystal in our DFT code (8 atoms): 91 s on 16 vCPUs (AMD EPYC).", "melt, quench and vibrations of the glass with PET-MAD, 6 runs (132 atoms): 2,128 to 2,859 s each on 4 vCPUs (AMD EPYC).", "r²SCAN relaxation of the glass in our DFT code, 6 runs (132 atoms): 145 to 733 s each on 16 vCPUs (AMD EPYC, Intel Xeon).", "levels of the glass in our DFT code, once with HSE06 and twice with dielectric-dependent PBE0, 6 runs (132 atoms): 149 to 618 s each on 16 vCPUs (AMD EPYC, Intel Xeon).", "melt and quench of the insulator on the channel with PET-MAD, 10 runs (294 atoms): 868 to 2,334 s each on 16 vCPUs (AMD EPYC, Intel Xeon).", "r²SCAN relaxation of the stack in our DFT code, 10 runs (294 atoms): 242 to 517 s each on 16 vCPUs (Intel Xeon)."]}